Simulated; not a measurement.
{"formula": "SbSe2", "space_group": "C2/m", "property": "relaxed structure and formation energy", "method": {"name": "r²SCAN+rVV10", "program": "dft", "known_error": "On layered crystals in our tests, it missed measured formation enthalpies by 0.08 eV per atom and volumes by 1.9% on average. Its competing phases and elements may have used any of our builds. Put on one zero, their energies agreed within 0.13 meV per atom in nine of ten, but about one magnetic run in fifty ended in another state."}, "notes": ["A learned potential took the relaxation's first steps, and DFT finished it. No distortion of lower symmetry was looked for, except any that an order of spins or orbitals brings, so the crystal may be unstable against one.", "The values with spin–orbit coupling rest on a further run, with no atom moved. All the others leave it out.", "The hull is built from a list of measured and predicted phases of these elements, in the same method. Most of those were relaxed by a learned potential and then loosely by DFT, which in a few left the potential's cell as it was.", "A label such as Sb1 counts that element's sites, in the structure's order.", "The formation energy is relative to rhombohedral Sb and trigonal Se.", "Without spin–orbit coupling, a narrow gap in r²SCAN+rVV10 of a compound of Sb, Te, Hg or Tl can be too wide as well as too narrow."], "caution": "Some of these results are doubtful; see the notes after them.", "values": {"formation_energy_eV_per_atom": -0.242, "energy_above_hull_meV_per_atom": 0, "cohesive_energy_eV_per_atom": 2.98, "band_gap_eV": 0.89, "gap_is_direct": false, "least_direct_gap_eV": 0.96, "density_g_per_cm3": 5.64, "volume_Å3_per_atom": 27.44, "magnetic_order": "none", "formation_energy_with_spin_orbit_eV_per_atom": -0.235, "band_gap_with_spin_orbit_eV": 0.85, "least_direct_gap_with_spin_orbit_eV": 0.92, "dimensions_of_bonding": 2, "is_polar": false, "nearest_neighbours_Å": {"Se–Se": 2.37, "Sb–Se": 2.6}, "neighbours": {"Sb1": "5 Se (1 at 2.60, 2 at 2.87 and 2 at 2.88 Å)", "Sb2": "5 Se (1 at 2.60, 2 at 2.87 and 2 at 2.91 Å)", "Se1": "3 Sb (1 at 2.60 and 2 at 2.87 Å)", "Se2": "3 Sb (1 at 2.60 and 2 at 2.88 Å)", "Se3": "1 Se at 2.37 Å and 2 Sb at 2.87 Å", "Se4": "1 Se at 2.38 Å and 2 Sb at 2.91 Å"}, "shortest_distances_of_other_pairs_Å": {"Sb–Sb": 4.0}, "lowest_mixture_of_other_formulas": [{"formula": "Sb2Se3", "space_group": "Pnma", "share_of_atoms": 0.833, "formation_energy_eV_per_atom": -0.289, "structure_is_from": "the Materials Project"}, {"formula": "Se", "share_of_atoms": 0.167}], "energy_above_that_mixture_meV_per_atom": -2}, "structure": {"cell": {"a": 16.319, "b": 4.06, "c": 12.188, "beta": 125.35}, "sites": [["Sb", "4i", 0.1191, 0, 0.4163], ["Sb", "4i", 0.1879, 0, 0.076], ["Se", "4i", 0.1635, 0, 0.8455], ["Se", "4i", 0.2913, 0, 0.6509], ["Se", "4i", 0.4119, 0, 0.4441], ["Se", "4i", 0.4672, 0, 0.0652]], "relaxed_in": "r²SCAN+rVV10", "before_relaxation": {"source": "a calculated one from the Alexandria database", "space_group": "C2/m", "cell": {"a": 16.425, "b": 4.121, "c": 12.774, "beta": 124.94}, "sites": [["Sb", "4i", 0.1225, 0, 0.4278], ["Sb", "4i", 0.1867, 0, 0.0708], ["Se", "4i", 0.1639, 0, 0.8506], ["Se", "4i", 0.2953, 0, 0.649], ["Se", "4i", 0.411, 0, 0.4406], ["Se", "4i", 0.4665, 0, 0.0625]]}}, "notes_on_the_results": {"notes": ["Through its 5 Se, each Sb shares edges with 4 Sb.", "The strongest bonds, judged by their lengths, form layers, and the shortest contact between those is Se–Se at 3.42 Å.", "Learned potentials relaxed some other structures of this formula and put them higher, and DFT didn't calculate them, so one may still be lower.", "No moments survive from a start with parallel spins.", "The band gap is indirect, from a point near k = (1, 0.25, −0.47) to a point near k = (0.58, 0, −0.21). The least direct gap lies at a point near k = (0.89, 0.24, −0.47). Here k is in the reciprocal axes of the conventional cell."]}, "run_times": {"relaxation_and_ground_state": ["The learned potential PET-MAD, first guess at the structure, which DFT may not use (12 atoms): 12 s on 4 vCPUs (Intel Xeon).", "r²SCAN+rVV10 single point (12 atoms, 36 k-points, spin-polarised): 3 s on one H100 GPU.", "r²SCAN+rVV10 single point (12 atoms, 20 k-points): 8 s on 4 vCPUs (Intel Xeon Platinum 8375C).", "r²SCAN+rVV10 relaxation, 2 runs (12 atoms, 36 k-points): 8 s (2 steps) and 22 s (10 steps) on 4 vCPUs (Intel Xeon 6975P-C).", "r²SCAN+rVV10 relaxation (12 atoms, 120 k-points, 4 steps): 11 s on 16 vCPUs (AMD EPYC).", "r²SCAN+rVV10 single point with band energies, 5 runs (12 atoms, 36 k-points): from 14 s (bands at 52 k-points) to 43 s (bands at 15 k-points) on 4 vCPUs, summing to 1.9 min.", "r²SCAN+rVV10+SOC single point with band energies (12 atoms, 20 k-points, bands at 14 k-points): 33 s on 4 vCPUs (Intel Xeon Platinum 8488C).", "Together these used 16 vCPU-minutes and 3 s of an H100."]}}